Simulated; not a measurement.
{"formula": "Cd3MnSe4", "space_group": "P-43m", "property": "magnetic ground state among collinear orders", "method": {"name": "r²SCAN+rVV10", "program": "dft", "known_error": "On insulators without a U in our tests, it told rightly whether a magnet has a net moment or is an antiferromagnet in 124 of 135, missed measured ordered moments by 0.4 μB on average, and gave an order to 9 of 22 that really have none. Its competing phases and elements may have used any of our builds. Put on one zero, their energies agreed within 0.13 meV per atom in nine of ten, but about one magnetic run in fifty ended in another state."}, "notes": ["The moments are spins alone, and a site's is that within a sphere whose radius is about 0.4 of its atom's shortest bond.", "Without a U, the gap in r²SCAN+rVV10 of a compound with moments on an open d shell can be several times too narrow."], "caution": "Some of these results are doubtful; see the notes after them.", "values": {"magnetic_order": "antiferromagnetic", "kind_of_order_is_decided_in_this_method": true, "net_moment_μB_per_formula_unit": 0.0, "site_moments_μB": {"Mn": [4.3, -4.3]}, "list_of_orders": [{"order": "the ground state's order (spins opposed in 1/3 of the Mn–Mn pairs at 6.04 Å)", "energy_meV_per_magnetic_atom": -9.3}, {"order": "spins opposed in 2/3 of the Mn–Mn pairs at 6.04 Å", "energy_meV_per_magnetic_atom": -9.2}, {"order": "spins opposed in all of the Mn–Mn pairs at 6.04 Å", "energy_meV_per_magnetic_atom": -1.0}, {"order": "parallel spins", "energy_meV_per_magnetic_atom": 0}]}, "structure": {"cell": {"a": 6.036}, "sites": [["Cd", "3c", 0, 0.5, 0.5], ["Mn", "1a", 0, 0, 0], ["Se", "4e", 0.2424, 0.2424, 0.2424]], "relaxed_in": "r²SCAN+rVV10", "starting_structure": "a calculated one, made by putting other elements into a structure from the Materials Project or the Crystallography Open Database and relaxing it with the learned potential PET-OMat"}, "ground_state": {"method": "r²SCAN+rVV10", "program": "dft", "energy_above_hull_meV_per_atom": 12}, "notes_on_the_results": {"notes": ["By their coarse meshes of k-points, the list's energies can be several meV off.", "Spins are opposed in 1/3 of the Mn–Mn pairs at 6.04 Å and in 2/3 at 8.54 Å. The spins form alternating (100) layers, 6.0 Å apart. With its spins parallel, the net moment is 5.00 μB per formula unit, which counts the spin outside the spheres too.", "This is the lowest state found from four collinear starts. The list's distances and energies, per Mn, are from rougher runs with fewer k-points, on the structure relaxed from parallel spins. With the full k-points, and relaxed only where that promised a gain, this state lies 9.0 meV per Mn below parallel spins. Relaxing this order promised next to no gain, so its structure is the one to which the parallel start relaxed."]}}